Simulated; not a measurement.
{"formula": "BaMg2(PO4)2", "space_group": "R-3", "property": "surface energy and band edges", "of": {"face": "(0 1 -1 5)", "termination": "O, with O at 0.89 Å beneath it as cut"}, "method": {"name": "r²SCAN on a slab, with HSE06 for the band edges that are marked so", "program": "dft", "known_error": "In our tests on ten faces, ionisation energies were on average 0.4 eV off in HSE06 and 0.8 in r²SCAN, and up to 1.1 and 1.7 too low (MgO), and seven faces' affinities 0.3 and 0.4 eV off on average, and up to 0.9 and 1.2; the surface energy is untested."}, "notes": ["The band edges are the crystal's own, and leave out the face's states in the gap.", "The cut isn't flat, but goes round some atoms.", "The cut breaks 11.9 Mg–O (2.05 to 2.08 Å) and 7.9 Ba–O (2.87 to 3.15 Å) bonds per nm², for the two new faces together.", "The slab is bare and stoichiometric. A learned potential (PET-OMat) chose its cut and starting positions, from which r²SCAN relaxed it, with its middle held. A reconstruction may have been missed.", "The remaining notes are on the crystal's structure and ground state.", "The gap in r²SCAN is typically 20 to 30% too narrow, by our tests."], "caution": "Some of these results are doubtful; see the notes after them.", "structure": {"cell": {"a": 4.85, "c": 23.14}, "sites": [["Ba", "3a", 0, 0, 0], ["Mg", "6c", 0, 0, 0.1704], ["P", "6c", 0, 0, 0.4267], ["O", "6c", 0, 0, 0.3613], ["O", "18f", 0.0117, 0.3087, 0.551]], "relaxed_in": "r²SCAN", "starting_structure": "a calculated one from the Open Quantum Materials Database", "slab": {"atoms": 78, "thickness_A": 18.7, "surface_cell": {"a": 4.85, "b": 10.69, "gamma": 76.9}}}, "values": {"surface_energy_J_per_m2": 0.88, "ionisation_energy_eV": 7.88, "electron_affinity_eV": 1.47, "ionisation_energy_hse06_eV": 8.72, "electron_affinity_hse06_eV": 1.25, "gap_at_face_eV": 4.97, "filled_surface_states_above_valence_top_eV": 0.85, "empty_surface_states_below_conduction_bottom_eV": 0.58, "tensile_surface_stress_averaged_over_directions_N_per_m": 0.5, "outer_atoms_move_out_from_slab_middle_A": {"O": 0.05}}, "ground_state": {"method": "r²SCAN", "program": "dft", "energy_above_hull_meV_per_atom": 0, "magnetic_order": "none"}, "notes_on_the_results": {"notes": ["The gap is wider than any in our tests, so the band edges may be off by more than in those."]}, "run_times": {"this_property": ["The learned potential PET-OMat, first guess at the structure, which DFT may not use (13 atoms): 10 s on 4 vCPUs (Intel Xeon).", "The learned potential PET-OMat, screening and relaxations of candidate slabs, 3 runs (at most 128 atoms): from 74 s (1 face) to 5.7 min (13 faces) on 16 vCPUs, summing to 8.7 min.", "r²SCAN relaxation in a fixed cell, 6 runs (8 k-points, cell with vacuum): from 21 s (39 atoms, 5 steps) to 48 s (52 atoms, 5 steps) on 16 vCPUs (Intel Xeon), summing to 3.7 min.", "r²SCAN single point, 9 runs: from 8 s (26 atoms, 60 k-points) to 39 s (65 atoms, 15 k-points, cell with vacuum) on 16 vCPUs (Intel Xeon), summing to 3.5 min.", "r²SCAN single point, 3 runs: from 10 s (13 atoms, 80 k-points) to 28 s (39 atoms, 6 k-points, cell with vacuum) on 4 vCPUs (Intel Xeon), summing to 49 s.", "r²SCAN single point with band energies, 3 runs (cell with vacuum): from 57 s (78 atoms, 10 k-points, bands at 22 k-points) to 93 s (78 atoms, 15 k-points, bands at 29 k-points) on 16 vCPUs (Intel Xeon), summing to 3.5 min.", "r²SCAN single point with band energies, 2 runs (13 atoms, bands at 1 k-point): 5 s (32 k-points) and 5 s (49 k-points) on 4 vCPUs (Intel Xeon).", "HSE06 single point (13 atoms, 32 k-points): 5 s on 16 vCPUs (AMD EPYC).", "HSE06 single point, 3 runs (6 k-points, cell with vacuum): from 56 s to 1.8 min (both of those: 52 atoms) on 16 vCPUs (Intel Xeon), summing to 4.0 min.", "Together these used 6.3 vCPU-hours.", "These runs were for 3 cuts of its faces together."]}}